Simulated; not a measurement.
{"formula": "YMg2AgAu4", "space_group": "R-3m", "property": "plasma frequency and Fermi velocity", "method": {"name": "r²SCAN", "program": "The DFT code and BoltzTraP2 26.3.1", "known_error": "In our tests on 28 metals, its plasma frequencies missed the measured ones by 13% in the median and were mostly too high, most of all in the magnets Fe and FeSn, at 1.7 and 2.6 times the measured."}, "notes": ["BoltzTraP2 interpolated the bands from 396 irreducible k-points. The sums over the Fermi surface are at 300 K, without spin–orbit coupling. The plasma frequency is Drude's, unscreened. All electrons are taken to have one mean free path λ, which isn't calculated. Correlations that make electrons heavier are left out."], "values": {"plasma_frequency_eV": 5.39, "rms_fermi_velocity_1e5_m_per_s": 7.47, "resistivity_times_mean_free_path_1e-16_ohm_m2": 13.6, "lowest_plasma_frequency_eV": 4.41, "highest_plasma_frequency_eV": 5.82, "resistivity_times_mean_free_path_along_best_axis_1e-16_ohm_m2": 12.0, "resistivity_times_mean_free_path_along_worst_axis_1e-16_ohm_m2": 18.6}, "structure": {"cell": {"a": 4.622, "c": 25.234}, "sites": [["Y", "3a", 0, 0, 0], ["Mg", "6c", 0, 0, 0.2382], ["Ag", "3b", 0, 0, 0.5], ["Au", "6c", 0, 0, 0.1212], ["Au", "6c", 0, 0, 0.3896]], "relaxed_in": "r²SCAN", "starting_structure": "a calculated one from the Alexandria database"}, "ground_state": {"method": "r²SCAN", "program": "dft", "energy_above_hull_meV_per_atom": 93, "magnetic_order": "none"}, "notes_on_the_results": {"notes": ["The plasma frequency is 5.82 eV in the ab plane and 4.41 along c, with a root mean square of 5.39. On their own k-mesh, these sums have 0.39 states per eV and atom at the Fermi level.", "The resistivity times λ is 12.0 × 10⁻¹⁶ Ω m² in the ab plane and 18.6 along c, with a harmonic mean of 13.6."]}, "run_times": {"this_property": ["r²SCAN single point with band energies (8 atoms, 338 k-points, bands at 58 k-points): 18 s on 4 vCPUs (Intel Xeon).", "r²SCAN single point with band energies, 4 runs (8 atoms, 338 k-points): from 8 s (bands at 144 k-points) to 21 s (bands at 320 k-points) on 16 vCPUs, summing to 58 s.", "BoltzTraP2, band interpolation and Boltzmann transport, 3 runs (8 atoms, 5 bands): from 11 s (58 irreducible k-points) to 14 s (144 irreducible k-points) on 4 vCPUs (AMD EPYC), summing to 37 s.", "Together these used 19 vCPU-minutes."]}}